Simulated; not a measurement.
{"formula": "Cs3W2Cl9", "space_group": "P6_3/mmc", "property": "altermagnetism and spin splitting", "method": {"name": "r²SCAN+U+rVV10 (U = 3 eV on W)", "program": "dft", "known_error": "Its classing of a given order agreed with a second analysis for all 137 antiferromagnets in our tests, so it is as sure as the calculated order and structure."}, "notes": ["The values leave out spin–orbit coupling.", "The remaining notes are on the crystal's structure and ground state.", "The magnetic orders were compared without spin–orbit coupling, which is strong on W, and can change which is lowest.", "r²SCAN+U+rVV10 can choose the wrong magnetic order, or give one to a crystal that really has none."], "caution": "The crystal's structure or ground state is in some doubt; see the notes after the results.", "structure": {"cell": {"a": 7.236, "c": 17.91}, "sites": [["Cs", "2b", 0, 0, 0.25], ["Cs", "4f", "1/3", "2/3", 0.0742], ["W", "4f", "1/3", "2/3", 0.6653], ["Cl", "6h", 0.5043, 0.0086, 0.25], ["Cl", "12k", 0.1733, 0.3466, 0.5906]], "relaxed_in": "r²SCAN+U+rVV10 (U = 3 eV on W)", "starting_structure": "a measured one from the Crystallography Open Database"}, "values": {"is_altermagnet": false, "largest_spin_moment_within_a_sphere_μB": 1.78, "best_other_order_less_best_altermagnet_meV_per_magnetic_atom": -2.1}, "ground_state": {"method": "r²SCAN+U+rVV10", "program": "dft", "energy_above_hull_meV_per_atom": 0, "magnetic_order": "antiferromagnetic"}, "notes_on_the_results": {"notes": ["In the calculated order, spins are opposed in all of the W–W pairs at 3.03 Å. The real crystal's pattern can be another.", "It isn't an altermagnet, since a translation takes one spin's atoms to the other's, which makes the two spins' bands the same at every k-point. Of the orders that were searched, the best altermagnet lies 2.1 meV per W higher. That compares the best order of each sort on the structure and k-points of the search's rougher runs, and so leaves out what each gains by relaxing.", "The remaining notes are on the crystal's structure and ground state.", "The lowest calculated mixture of competing phases rests on the fitted energy of W, with which that metal's compounds are usually off by 0.1 eV for each of its atoms, and seldom by over 0.3. Alloys and other metal-rich compounds of W are left out in r²SCAN+U+rVV10, and one of them might lower the mixture.", "The ground state's band edges weren't searched for again with spin–orbit coupling, so its gap with that may be too wide.", "The gap in r²SCAN+U+rVV10 may be too narrow, but a U on Mo or W can also open a gap in a crystal that is really a metal.", "A U works against bonds between atoms of Mo or W, and favours moments in their place: in our tests with r²SCAN, it removed the pairs of MoO₂'s measured structure, and took the real La₂Mo₂O₇ from 9 to 67 meV per atom above the hull. Here such atoms have moments and lie near enough to bond, so those moments, the structure and any gap may be false, and the crystal may seem more stable than it is."]}}